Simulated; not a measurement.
{"film": "amorphous In–Ga oxide (In:Ga = 1:5)", "defect": "one added H", "method": "Plane-wave PAW DFT in VASP 6.6.1, with the potentials In_d, Ga_d_GW, Zn, O and H, at 450 eV, in a periodic amorphous cell of about 72 metal atoms, made self-consistent at the one k-point (¼, ¼, ¼). Each run begins with a rough one in PBEsol, which in a charged cell gives a BRMIX warning, as it starts from neutral atoms. Every run is a single point at a structure that r²SCAN relaxed in our DFT code, in a cell that a learned potential had quenched. A defect's structure is a minimum from a search about one site. It needn't be the lowest there, nor its charge the stable one. The cell has one defect for about 100 O, and a uniform background cancels any charge. Its O are matched to the perfect film's by the least movement, which also names any vacant site, and a distance from the defect is from the nearest of that site and its H. r²SCAN and LAK are meta-GGAs, and HSE06 is a screened hybrid. A shift is a core electron's binding energy, as XPS sees it, less its element's mean in the perfect cell. An initial-state shift has no hole, and is that of the depth of r²SCAN's 1s level, for the metals too. A shift with the hole comes from the cost in total energy of taking an electron from one atom's O 1s, In 3d, Ga 2p or Zn 2p shell and out of the cell, while the valence electrons relax, without spin, and the atoms and the other core electrons are held. That cost less the 1s level's depth is set against its mean over eight O, or two atoms of that metal, drawn at random from the perfect cell, and the difference is added to the initial-state shift. A defect's cell is aligned with the perfect one on the levels of the half of the atoms that lie furthest from the defect. The atoms described are any hydroxyl's O, the nearest metal to any H on metal and, where electrons are trapped, the nearby metal or pair of metals whose spheres gain most s electrons in r²SCAN. Beside an H, those must also match the metals that hold the electrons in our DFT code. If that leaves no O or no metal, the most changed one is added, which is that within 4 Å whose 1s level the defect moves most, up or down. In, Ga and Zn count as bonded to O within 2.65, 2.35 and 2.5 Å, and to H within 2.45, 2.2 and 2.25, and H to O within 1.3.", "film's_making": "The film is modelled by 8 cubic, periodic and stoichiometric cells of 180 atoms, with no surface and no hydrogen of their own. A learned potential cooled each from a melt, at 10 K/ps from 1,900 to 700 K, at no pressure. r²SCAN relaxed the cells to zero pressure, though a cube keeps a shear stress of about 1 GPa, and aged them: it put a vacancy (neutral, and +2) or a proton at each O, or a hydride beside each metal atom, relaxed, undid that and relaxed again, and kept any form that was over 0.04 eV lower with no O–O or metal–metal bond. A wider search can still find lower ones. A sputtered or ALD film isn't made so, and its structure may differ.", "known_errors": "An initial-state shift can have the wrong sign beside a defect: in our first 450 or so defects, r²SCAN's hole added 0.4 to 1.0 eV at a hydroxyl, and took 0.3 to 1.0 eV from a metal with trapped electrons, 0.2 ± 0.1 from a hydride's metal and 0.1 ± 0.2 from an O beside a vacancy. Beside a charged defect that was alone, with no free carriers, the shifts would be roughly 0.2 eV higher for each positive charge and lower for each negative one, which can be 100% of them, and that isn't added. The few drawn atoms leave the zero of the shifts with a hole unsure by about 0.04 eV, or 8% of a shift of 0.5 eV. In five defects' cells, a cutoff of 600 eV or four k-points moved r²SCAN's shifts by at most 0.01 eV, or 2% of their mean size. Between gases, such shifts were within about 5% of those of PySCF with all electrons, though each metal had only two or three gases. No larger cell was tried, and no second code has repeated a film.", "lab_check": "Against hydroxyls' measured O 1s shifts in eight crystalline hydroxides and oxyhydroxides, r²SCAN's were 14% (0.16 eV) off on average, mostly too small, which passes our bar of 25%. LAK's and HSE06's were 12% off. In amorphous InGaZnO₄, ZnGa₂O₄ and ZnAl₂O₄, seven separations of O 1s from a metal's line, less the same in that metal's own oxide, were 92% (0.23 eV) off in r²SCAN, which misses that bar, though the sources themselves scatter by 0.1 to 0.3 eV. The shifts of metal–metal bonds in GaSe and InSe had the right sign and were 33% too small, but are too few for a test. No shift at a vacancy or a hydride was checked.", "series": "XPS shifts: added H atoms in amorphous In–Ga oxide (In:Ga = 1:5)", "cell": {"name": "cell 5, site 119", "atoms_with_no_defect": "In12 Ga60 O108", "side_Å": 12.96, "film's_density_g/cm³": 5.5}, "charge": "−1", "hydrogen_is": "H on metal", "atoms_within_4_Å_of_the_defect_or_described_below,_by_their_numbers_in_this_cell,_xyz_in_Å": "H 180: 0.00 0.00 0.00; Ga 13: 0.96 -1.07 -0.49; O 119: -0.96 1.31 1.42; Ga 69: 0.74 0.83 1.93; O 117: -0.07 1.47 -1.91; O 162: 1.78 -0.73 1.73; Ga 65: -1.36 0.22 -2.24; O 129: -2.04 -1.25 -1.29; O 139: 0.28 -2.71 -0.08; O 130: 0.66 -1.02 -2.47; O 94: 1.99 1.72 0.86; O 75: 2.74 -0.59 -0.76; Ga 51: -1.51 2.82 0.55; Ga 35: 1.38 0.70 -2.92; Ga 22: 3.25 0.29 0.83; In 8: 1.63 2.95 -0.80; In 6: -2.54 0.33 2.42; Ga 68: -1.39 -3.04 -1.14; O 109: -3.18 -1.53 1.38; O 138: -3.51 1.22 0.72; O 159: -1.00 -0.54 3.63; O 131: -0.05 3.84 0.08; Ga 16: 0.00 -3.58 1.55; In 11: -3.91 -0.59 -0.37", "about_this_form": ["This form came from a search for H on metal, which usually isn't the lowest at this charge: in r²SCAN a hydroxyl beside a metal–metal bond is often lower."], "atoms": [{"line": "O 1s of atom 75", "is": "the most changed O within 4 Å", "neighbours_(and_how_many_O_each_metal_has)": "Ga at 1.85 Å (5 O), Ga at 1.86 Å (3 O), Ga at 1.88 Å (5 O)", "from_the_defect_Å": 2.91, "in_the_perfect_film": "Ga at 1.84 Å (5 O), Ga at 1.87 Å (5 O), Ga at 1.88 Å (5 O)", "moved_from_there_Å": 0.1, "initial-state_shift_in_r²SCAN_eV": -0.04, "of_which_the_change_from_the_perfect_film_eV": -0.24, "shift_with_the_hole_eV": {"r²SCAN": 0.08, "LAK": 0.09, "HSE06": 0.08}}, {"line": "Ga 2p of atom 13", "is": "the nearest metal to an H on metal", "neighbours": "O at 1.82, 1.86 and 2.01 Å; H at 1.52 Å; nearest metal Ga at 2.97 Å", "from_the_defect_Å": 1.52, "in_the_perfect_film": "O at 1.80, 1.84, 2.00, 2.06 and 2.08 Å; nearest metal Ga at 2.79 Å", "moved_from_there_Å": 1.28, "initial-state_shift_in_r²SCAN_eV": -0.42, "of_which_the_change_from_the_perfect_film_eV": -0.71, "shift_with_the_hole_eV": {"r²SCAN": -0.56, "LAK": -0.55, "HSE06": -0.6}}], "other_atoms_within_4_Å": {"columns": "the atom (and its neighbours), its distance from the defect in Å, its initial-state shift in r²SCAN, and the change in that from the perfect film, in eV", "rows": ["O 119 (InGa2) 2.16 -0.05 -0.16", "Ga 69 (4 O) 2.23 0.02 0.17", "O 117 (InGa2) 2.41 -0.92 -0.18", "O 162 (Ga3) 2.58 -0.24 0.11", "Ga 65 (4 O) 2.63 -0.18 0.07", "O 129 (InGa2) 2.72 -0.18 0.07", "O 139 (Ga3) 2.72 -0.13 -0.19", "O 130 (Ga3) 2.75 0.03 0.16", "O 94 (InGa2) 2.77 -0.40 0.05", "Ga 51 (4 O) 3.25 -0.14 -0.03", "Ga 35 (5 O, was 4 O) 3.31 -0.24 0.01", "Ga 22 (5 O) 3.36 -0.16 0.08", "In 8 (6 O) 3.46 -0.47 -0.03", "In 6 (6 O) 3.52 -0.06 0.03", "Ga 68 (5 O) 3.53 0.01 0.06", "O 109 (In2Ga) 3.78 -0.31 0.10", "O 138 (In2Ga) 3.79 -0.07 0.03", "O 159 (InGa2) 3.81 0.14 0.03", "O 131 (In2Ga) 3.84 -0.85 0.05", "Ga 16 (5 O) 3.90 -0.04 -0.01", "In 11 (6 O) 3.97 0.26 0.10"]}, "initial-state_shifts_in_r²SCAN_of_the_cell's_108_O": {"mean_change_from_the_perfect_film_of_the_12_within_4_Å_eV": -0.01, "greatest_eV": {"here": 0.71, "at_the_same_sites_in_the_perfect_film": 0.7}, "number_over_+0.8_eV": {"here": 0, "at_the_same_sites_in_the_perfect_film": 0}}, "rough_addition_to_the_shifts_beside_the_defect_if_it_were_alone,_with_no_background_or_free_carriers,_as_a_point_charge_in_the_film's_calculated_static_permittivity_eV": -0.22, "mean_seconds_for_one_hole_on_16_vCPUs,_with_the_last_two_starting_from_r²SCAN's_orbitals": {"the start in PBEsol": 269, "r²SCAN": 434, "LAK": 524, "HSE06": 2970}, "run_times": ["r²SCAN ground state, with core levels and field gradients, in VASP, 2 runs (180 to 181 atoms): 480 to 736 s each on 16 vCPUs (AMD EPYC, Intel Xeon).", "single points with a core hole in r²SCAN, then LAK, then HSE06, in VASP, 2 runs (181 atoms): 3,627 to 4,768 s each on 16 vCPUs (AMD EPYC).", "LAK ground state, with core levels and field gradients, in VASP (181 atoms): 652 s on 16 vCPUs (AMD EPYC).", "HSE06 ground state, with core levels and field gradients, in VASP (181 atoms): 3,610 s on 16 vCPUs (Intel Xeon)."]}